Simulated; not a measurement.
{"series": "A molecule breaks one of a surface atom's bonds (the etchant: HF; the proton's relay: none; the surface: α-cristobalite SiO₂(101) with 4.9 single silanols per nm²; the site: 1; the atom's end groups at first: (OH); the kind of bond: one to the solid; the earlier steps' gas: H₂O)", "what_changes": "the number of earlier steps on that atom", "about": "These values are gathered from the members' own records, and the series may have further members that aren't given here. A pair of members is compared in the methods that have both. The methods disagree on it if two put it in opposite orders, each by more than any stated margin, and it's otherwise too close to tell if one is within that margin. Signs are counted likewise. A percentage is null where the mean size is within the margin. Agreement between methods doesn't show that they're right.", "quantities": [{"quantity": "the barrier from the lowest earlier minimum on the surface to the saddle, in eV", "methods_and_checks": [{"for": ["1, (*O)₂Si(OH)₂, bond to *O (a back bond)"], "about": "Plane-wave PAW DFT on slabs in VASP 6.6.1, with no zero-point terms. A learned potential proposed the structures, r²SCAN+rVV10 converged them, and any other method is a single point on those. Where 17 saddles from the same search were set against experiments, mostly for small molecules on silicon and metals, r²SCAN+rVV10's energy from the gas was off by 0.38 eV on average (70% of their mean size), and too low in 16. Against seven measured activation energies of eliminations from silanes, halodisilanes and germanes in the gas, r²SCAN+rVV10 with zero-point terms was off by 0.18 eV on average (8%), and missed our mark on the changes between like reactions (0.28 eV off, or about 100% of their mean size). On those molecules ωB97M-V (7%) and CCSD(T) (5%) met our marks. The highest step of one atom's removal didn't predict the measured activation energies of eight whole etches of Si and SiO₂, and missed our mark. Three of those, all by halogens or their atoms, had a stage for which no path to a stable product was found, and the other five were off by 0.8 eV on average (about 80%). These checks, and any counts of repeated searches, are from calculations in our DFT code, another code. The quickest 26 of 28 steps that were searched afresh in both codes had the same sort of outcome, though in one a search found only a part of the path. Their r²SCAN+rVV10 barriers and other energies differed by a mean 0.018 eV (under 2%), and by at most 0.05 eV but for two reaction energies (0.13 and 0.28 eV), whose searches probably found different products. The other 2 weren't compared. RPBE has no dispersion term, so can put a state that dispersion binds, as it does a large adsorbed molecule, far too high. The methods' agreement is therefore also counted without it."}, {"for": ["2, (*O)Si(OH)₃, bond to *O (a back bond)"], "about": "Plane-wave PAW DFT on slabs in VASP 6.6.1, with no zero-point terms. A learned potential proposed the structures, r²SCAN+rVV10 converged them, and any other method is a single point on those. Where 17 saddles from the same search were set against experiments, mostly for small molecules on silicon and metals, r²SCAN+rVV10's energy from the gas was off by 0.38 eV on average (70% of their mean size), and too low in 16. Against seven measured activation energies of eliminations from silanes, halodisilanes and germanes in the gas, r²SCAN+rVV10 with zero-point terms was off by 0.18 eV on average (8%), and missed our mark on the changes between like reactions (0.28 eV off, or about 100% of their mean size). On those molecules ωB97M-V (7%) and CCSD(T) (5%) met our marks. The highest step of one atom's removal didn't predict the measured activation energies of eight whole etches of Si and SiO₂, and missed our mark. Three of those, all by halogens or their atoms, had a stage for which no path to a stable product was found, and the other five were off by 0.8 eV on average (about 80%). These checks, and any counts of repeated searches, are from calculations in our DFT code, another code. The quickest 26 of 28 steps that were searched afresh in both codes had the same sort of outcome, though in one a search found only a part of the path. Their r²SCAN+rVV10 barriers and other energies differed by a mean 0.018 eV (under 2%), and by at most 0.05 eV but for two reaction energies (0.13 and 0.28 eV), whose searches probably found different products. The other 2 weren't compared. RPBE has no dispersion term, so can put a state that dispersion binds, as it does a large adsorbed molecule, far too high. The methods' agreement is therefore also counted without it. A value “on a cluster” is a hybrid's on the slab, corrected to the named method on a cluster that is cut from it, and so isn't independent of that hybrid's."}], "members": [{"member": "1, (*O)₂Si(OH)₂, bond to *O (a back bond)", "note": "A proton is held on the way by the surface's own O, so the surface helps this path as a base or a relay would. The proton goes by way of an OH on the reacting atom itself. ", "r²SCAN+rVV10": 1.13, "HSE06-D3(BJ)": 1.23, "rev-vdW-DF2": 1.07, "RPBE": 1.2}, {"member": "2, (*O)Si(OH)₃, bond to *O (a back bond)", "r²SCAN+rVV10": 1.42, "CCSD(T) on a cluster": 1.71, "HSE06-D3(BJ)": 1.61, "rev-vdW-DF2": 1.44, "RPBE": 1.72, "ωB97M-V on a cluster": 1.61}], "agreement": {"margin": 0.03, "all methods but RPBE and CCSD(T) on a cluster and ωB97M-V on a cluster": {"on_each_member's_sign": {"agree": 2, "disagree": 0}, "on_each_pair's_order": {"agree": 1, "disagree": 0}}, "all methods": {"on_each_member's_sign": {"agree": 2, "disagree": 0}, "on_each_pair's_order": {"agree": 1, "disagree": 0}}, "HSE06-D3(BJ) against r²SCAN+rVV10": {"on_each_member's_sign": {"agree": 2, "disagree": 0}, "on_each_pair's_order": {"agree": 1, "disagree": 0}, "mean_difference": 0.145, "mean_absolute_difference_as_percent_of_the_mean_size": 11.4, "mean_absolute_difference_in_changes_between_members_as_percent_of_their_mean_size": 31.0}, "rev-vdW-DF2 against r²SCAN+rVV10": {"on_each_member's_sign": {"agree": 2, "disagree": 0}, "on_each_pair's_order": {"agree": 1, "disagree": 0}, "mean_difference": -0.02, "mean_absolute_difference_as_percent_of_the_mean_size": 3.1, "mean_absolute_difference_in_changes_between_members_as_percent_of_their_mean_size": 27.6}, "RPBE against r²SCAN+rVV10": {"on_each_member's_sign": {"agree": 2, "disagree": 0}, "on_each_pair's_order": {"agree": 1, "disagree": 0}, "mean_difference": 0.185, "mean_absolute_difference_as_percent_of_the_mean_size": 14.5, "mean_absolute_difference_in_changes_between_members_as_percent_of_their_mean_size": 79.3}}}, {"quantity": "the largest rise on the whole way from the reactants to the products, any desorption included, in eV", "methods_and_checks": [{"for": ["1, (*O)₂Si(OH)₂, bond to *O (a back bond)"], "about": "Plane-wave PAW DFT on slabs in VASP 6.6.1, with no zero-point terms. A learned potential proposed the structures, r²SCAN+rVV10 converged them, and any other method is a single point on those. Where 17 saddles from the same search were set against experiments, mostly for small molecules on silicon and metals, r²SCAN+rVV10's energy from the gas was off by 0.38 eV on average (70% of their mean size), and too low in 16. Against seven measured activation energies of eliminations from silanes, halodisilanes and germanes in the gas, r²SCAN+rVV10 with zero-point terms was off by 0.18 eV on average (8%), and missed our mark on the changes between like reactions (0.28 eV off, or about 100% of their mean size). On those molecules ωB97M-V (7%) and CCSD(T) (5%) met our marks. The highest step of one atom's removal didn't predict the measured activation energies of eight whole etches of Si and SiO₂, and missed our mark. Three of those, all by halogens or their atoms, had a stage for which no path to a stable product was found, and the other five were off by 0.8 eV on average (about 80%). These checks, and any counts of repeated searches, are from calculations in our DFT code, another code. The quickest 26 of 28 steps that were searched afresh in both codes had the same sort of outcome, though in one a search found only a part of the path. Their r²SCAN+rVV10 barriers and other energies differed by a mean 0.018 eV (under 2%), and by at most 0.05 eV but for two reaction energies (0.13 and 0.28 eV), whose searches probably found different products. The other 2 weren't compared. RPBE has no dispersion term, so can put a state that dispersion binds, as it does a large adsorbed molecule, far too high. The methods' agreement is therefore also counted without it."}, {"for": ["2, (*O)Si(OH)₃, bond to *O (a back bond)"], "about": "Plane-wave PAW DFT on slabs in VASP 6.6.1, with no zero-point terms. A learned potential proposed the structures, r²SCAN+rVV10 converged them, and any other method is a single point on those. Where 17 saddles from the same search were set against experiments, mostly for small molecules on silicon and metals, r²SCAN+rVV10's energy from the gas was off by 0.38 eV on average (70% of their mean size), and too low in 16. Against seven measured activation energies of eliminations from silanes, halodisilanes and germanes in the gas, r²SCAN+rVV10 with zero-point terms was off by 0.18 eV on average (8%), and missed our mark on the changes between like reactions (0.28 eV off, or about 100% of their mean size). On those molecules ωB97M-V (7%) and CCSD(T) (5%) met our marks. The highest step of one atom's removal didn't predict the measured activation energies of eight whole etches of Si and SiO₂, and missed our mark. Three of those, all by halogens or their atoms, had a stage for which no path to a stable product was found, and the other five were off by 0.8 eV on average (about 80%). These checks, and any counts of repeated searches, are from calculations in our DFT code, another code. The quickest 26 of 28 steps that were searched afresh in both codes had the same sort of outcome, though in one a search found only a part of the path. Their r²SCAN+rVV10 barriers and other energies differed by a mean 0.018 eV (under 2%), and by at most 0.05 eV but for two reaction energies (0.13 and 0.28 eV), whose searches probably found different products. The other 2 weren't compared. RPBE has no dispersion term, so can put a state that dispersion binds, as it does a large adsorbed molecule, far too high. The methods' agreement is therefore also counted without it. A value “on a cluster” is a hybrid's on the slab, corrected to the named method on a cluster that is cut from it, and so isn't independent of that hybrid's."}], "members": [{"member": "1, (*O)₂Si(OH)₂, bond to *O (a back bond)", "note": "A proton is held on the way by the surface's own O, so the surface helps this path as a base or a relay would. The proton goes by way of an OH on the reacting atom itself. ", "r²SCAN+rVV10": 1.13, "HSE06-D3(BJ)": 1.23, "rev-vdW-DF2": 1.07, "RPBE": 1.2}, {"member": "2, (*O)Si(OH)₃, bond to *O (a back bond)", "r²SCAN+rVV10": 1.42, "CCSD(T) on a cluster": 1.71, "HSE06-D3(BJ)": 1.61, "rev-vdW-DF2": 1.44, "RPBE": 1.72, "ωB97M-V on a cluster": 1.61}], "agreement": {"margin": 0.03, "all methods but RPBE and CCSD(T) on a cluster and ωB97M-V on a cluster": {"on_each_member's_sign": {"agree": 2, "disagree": 0}, "on_each_pair's_order": {"agree": 1, "disagree": 0}}, "all methods": {"on_each_member's_sign": {"agree": 2, "disagree": 0}, "on_each_pair's_order": {"agree": 1, "disagree": 0}}, "HSE06-D3(BJ) against r²SCAN+rVV10": {"on_each_member's_sign": {"agree": 2, "disagree": 0}, "on_each_pair's_order": {"agree": 1, "disagree": 0}, "mean_difference": 0.145, "mean_absolute_difference_as_percent_of_the_mean_size": 11.4, "mean_absolute_difference_in_changes_between_members_as_percent_of_their_mean_size": 31.0}, "rev-vdW-DF2 against r²SCAN+rVV10": {"on_each_member's_sign": {"agree": 2, "disagree": 0}, "on_each_pair's_order": {"agree": 1, "disagree": 0}, "mean_difference": -0.02, "mean_absolute_difference_as_percent_of_the_mean_size": 3.1, "mean_absolute_difference_in_changes_between_members_as_percent_of_their_mean_size": 27.6}, "RPBE against r²SCAN+rVV10": {"on_each_member's_sign": {"agree": 2, "disagree": 0}, "on_each_pair's_order": {"agree": 1, "disagree": 0}, "mean_difference": 0.185, "mean_absolute_difference_as_percent_of_the_mean_size": 14.5, "mean_absolute_difference_in_changes_between_members_as_percent_of_their_mean_size": 79.3}}}, {"quantity": "the saddle's energy from the gas, in eV", "methods_and_checks": [{"for": ["1, (*O)₂Si(OH)₂, bond to *O (a back bond)"], "about": "Plane-wave PAW DFT on slabs in VASP 6.6.1, with no zero-point terms. A learned potential proposed the structures, r²SCAN+rVV10 converged them, and any other method is a single point on those. Where 17 saddles from the same search were set against experiments, mostly for small molecules on silicon and metals, r²SCAN+rVV10's energy from the gas was off by 0.38 eV on average (70% of their mean size), and too low in 16. Against seven measured activation energies of eliminations from silanes, halodisilanes and germanes in the gas, r²SCAN+rVV10 with zero-point terms was off by 0.18 eV on average (8%), and missed our mark on the changes between like reactions (0.28 eV off, or about 100% of their mean size). On those molecules ωB97M-V (7%) and CCSD(T) (5%) met our marks. The highest step of one atom's removal didn't predict the measured activation energies of eight whole etches of Si and SiO₂, and missed our mark. Three of those, all by halogens or their atoms, had a stage for which no path to a stable product was found, and the other five were off by 0.8 eV on average (about 80%). These checks, and any counts of repeated searches, are from calculations in our DFT code, another code. The quickest 26 of 28 steps that were searched afresh in both codes had the same sort of outcome, though in one a search found only a part of the path. Their r²SCAN+rVV10 barriers and other energies differed by a mean 0.018 eV (under 2%), and by at most 0.05 eV but for two reaction energies (0.13 and 0.28 eV), whose searches probably found different products. The other 2 weren't compared. RPBE has no dispersion term, so can put a state that dispersion binds, as it does a large adsorbed molecule, far too high. The methods' agreement is therefore also counted without it."}, {"for": ["2, (*O)Si(OH)₃, bond to *O (a back bond)"], "about": "Plane-wave PAW DFT on slabs in VASP 6.6.1, with no zero-point terms. A learned potential proposed the structures, r²SCAN+rVV10 converged them, and any other method is a single point on those. Where 17 saddles from the same search were set against experiments, mostly for small molecules on silicon and metals, r²SCAN+rVV10's energy from the gas was off by 0.38 eV on average (70% of their mean size), and too low in 16. Against seven measured activation energies of eliminations from silanes, halodisilanes and germanes in the gas, r²SCAN+rVV10 with zero-point terms was off by 0.18 eV on average (8%), and missed our mark on the changes between like reactions (0.28 eV off, or about 100% of their mean size). On those molecules ωB97M-V (7%) and CCSD(T) (5%) met our marks. The highest step of one atom's removal didn't predict the measured activation energies of eight whole etches of Si and SiO₂, and missed our mark. Three of those, all by halogens or their atoms, had a stage for which no path to a stable product was found, and the other five were off by 0.8 eV on average (about 80%). These checks, and any counts of repeated searches, are from calculations in our DFT code, another code. The quickest 26 of 28 steps that were searched afresh in both codes had the same sort of outcome, though in one a search found only a part of the path. Their r²SCAN+rVV10 barriers and other energies differed by a mean 0.018 eV (under 2%), and by at most 0.05 eV but for two reaction energies (0.13 and 0.28 eV), whose searches probably found different products. The other 2 weren't compared. RPBE has no dispersion term, so can put a state that dispersion binds, as it does a large adsorbed molecule, far too high. The methods' agreement is therefore also counted without it. A value “on a cluster” is a hybrid's on the slab, corrected to the named method on a cluster that is cut from it, and so isn't independent of that hybrid's."}], "members": [{"member": "1, (*O)₂Si(OH)₂, bond to *O (a back bond)", "note": "A proton is held on the way by the surface's own O, so the surface helps this path as a base or a relay would. The proton goes by way of an OH on the reacting atom itself. ", "r²SCAN+rVV10": 0.47, "HSE06-D3(BJ)": 0.62, "rev-vdW-DF2": 0.49, "RPBE": 0.88}, {"member": "2, (*O)Si(OH)₃, bond to *O (a back bond)", "r²SCAN+rVV10": 0.69, "CCSD(T) on a cluster": 1.02, "HSE06-D3(BJ)": 0.9, "rev-vdW-DF2": 0.73, "RPBE": 1.27, "ωB97M-V on a cluster": 0.9}], "agreement": {"margin": 0.03, "all methods but RPBE and CCSD(T) on a cluster and ωB97M-V on a cluster": {"on_each_member's_sign": {"agree": 2, "disagree": 0}, "on_each_pair's_order": {"agree": 1, "disagree": 0}}, "all methods": {"on_each_member's_sign": {"agree": 2, "disagree": 0}, "on_each_pair's_order": {"agree": 1, "disagree": 0}}, "HSE06-D3(BJ) against r²SCAN+rVV10": {"on_each_member's_sign": {"agree": 2, "disagree": 0}, "on_each_pair's_order": {"agree": 1, "disagree": 0}, "mean_difference": 0.18, "mean_absolute_difference_as_percent_of_the_mean_size": 31.0, "mean_absolute_difference_in_changes_between_members_as_percent_of_their_mean_size": 27.3}, "rev-vdW-DF2 against r²SCAN+rVV10": {"on_each_member's_sign": {"agree": 2, "disagree": 0}, "on_each_pair's_order": {"agree": 1, "disagree": 0}, "mean_difference": 0.03, "mean_absolute_difference_as_percent_of_the_mean_size": 5.2, "mean_absolute_difference_in_changes_between_members_as_percent_of_their_mean_size": 9.1}, "RPBE against r²SCAN+rVV10": {"on_each_member's_sign": {"agree": 2, "disagree": 0}, "on_each_pair's_order": {"agree": 1, "disagree": 0}, "mean_difference": 0.495, "mean_absolute_difference_as_percent_of_the_mean_size": 85.3, "mean_absolute_difference_in_changes_between_members_as_percent_of_their_mean_size": 77.3}}}, {"quantity": "the adsorption energy, in eV", "methods_and_checks": [{"for": ["1, (*O)₂Si(OH)₂, bond to *O (a back bond)"], "about": "Plane-wave PAW DFT on slabs in VASP 6.6.1, with no zero-point terms. A learned potential proposed the structures, r²SCAN+rVV10 converged them, and any other method is a single point on those. Where 17 saddles from the same search were set against experiments, mostly for small molecules on silicon and metals, r²SCAN+rVV10's energy from the gas was off by 0.38 eV on average (70% of their mean size), and too low in 16. Against seven measured activation energies of eliminations from silanes, halodisilanes and germanes in the gas, r²SCAN+rVV10 with zero-point terms was off by 0.18 eV on average (8%), and missed our mark on the changes between like reactions (0.28 eV off, or about 100% of their mean size). On those molecules ωB97M-V (7%) and CCSD(T) (5%) met our marks. The highest step of one atom's removal didn't predict the measured activation energies of eight whole etches of Si and SiO₂, and missed our mark. Three of those, all by halogens or their atoms, had a stage for which no path to a stable product was found, and the other five were off by 0.8 eV on average (about 80%). These checks, and any counts of repeated searches, are from calculations in our DFT code, another code. The quickest 26 of 28 steps that were searched afresh in both codes had the same sort of outcome, though in one a search found only a part of the path. Their r²SCAN+rVV10 barriers and other energies differed by a mean 0.018 eV (under 2%), and by at most 0.05 eV but for two reaction energies (0.13 and 0.28 eV), whose searches probably found different products. The other 2 weren't compared. RPBE has no dispersion term, so can put a state that dispersion binds, as it does a large adsorbed molecule, far too high. The methods' agreement is therefore also counted without it."}, {"for": ["2, (*O)Si(OH)₃, bond to *O (a back bond)"], "about": "Plane-wave PAW DFT on slabs in VASP 6.6.1, with no zero-point terms. A learned potential proposed the structures, r²SCAN+rVV10 converged them, and any other method is a single point on those. Where 17 saddles from the same search were set against experiments, mostly for small molecules on silicon and metals, r²SCAN+rVV10's energy from the gas was off by 0.38 eV on average (70% of their mean size), and too low in 16. Against seven measured activation energies of eliminations from silanes, halodisilanes and germanes in the gas, r²SCAN+rVV10 with zero-point terms was off by 0.18 eV on average (8%), and missed our mark on the changes between like reactions (0.28 eV off, or about 100% of their mean size). On those molecules ωB97M-V (7%) and CCSD(T) (5%) met our marks. The highest step of one atom's removal didn't predict the measured activation energies of eight whole etches of Si and SiO₂, and missed our mark. Three of those, all by halogens or their atoms, had a stage for which no path to a stable product was found, and the other five were off by 0.8 eV on average (about 80%). These checks, and any counts of repeated searches, are from calculations in our DFT code, another code. The quickest 26 of 28 steps that were searched afresh in both codes had the same sort of outcome, though in one a search found only a part of the path. Their r²SCAN+rVV10 barriers and other energies differed by a mean 0.018 eV (under 2%), and by at most 0.05 eV but for two reaction energies (0.13 and 0.28 eV), whose searches probably found different products. The other 2 weren't compared. RPBE has no dispersion term, so can put a state that dispersion binds, as it does a large adsorbed molecule, far too high. The methods' agreement is therefore also counted without it. A value “on a cluster” is a hybrid's on the slab, corrected to the named method on a cluster that is cut from it, and so isn't independent of that hybrid's."}], "members": [{"member": "1, (*O)₂Si(OH)₂, bond to *O (a back bond)", "r²SCAN+rVV10": -0.66, "HSE06-D3(BJ)": -0.6, "rev-vdW-DF2": -0.58, "RPBE": -0.32}, {"member": "2, (*O)Si(OH)₃, bond to *O (a back bond)", "r²SCAN+rVV10": -0.74, "CCSD(T) on a cluster": -0.69, "HSE06-D3(BJ)": -0.71, "rev-vdW-DF2": -0.71, "RPBE": -0.45, "ωB97M-V on a cluster": -0.71}], "agreement": {"margin": 0.03, "all methods but RPBE and CCSD(T) on a cluster and ωB97M-V on a cluster": {"on_each_member's_sign": {"agree": 2, "disagree": 0}, "on_each_pair's_order": {"agree": 1, "disagree": 0}}, "all methods": {"on_each_member's_sign": {"agree": 2, "disagree": 0}, "on_each_pair's_order": {"agree": 1, "disagree": 0}}, "HSE06-D3(BJ) against r²SCAN+rVV10": {"on_each_member's_sign": {"agree": 2, "disagree": 0}, "on_each_pair's_order": {"agree": 1, "disagree": 0}, "mean_difference": 0.045, "mean_absolute_difference_as_percent_of_the_mean_size": 6.4, "mean_absolute_difference_in_changes_between_members_as_percent_of_their_mean_size": 37.5}, "rev-vdW-DF2 against r²SCAN+rVV10": {"on_each_member's_sign": {"agree": 2, "disagree": 0}, "on_each_pair's_order": {"agree": 1, "disagree": 0}, "mean_difference": 0.055, "mean_absolute_difference_as_percent_of_the_mean_size": 7.9, "mean_absolute_difference_in_changes_between_members_as_percent_of_their_mean_size": 62.5}, "RPBE against r²SCAN+rVV10": {"on_each_member's_sign": {"agree": 2, "disagree": 0}, "on_each_pair's_order": {"agree": 1, "disagree": 0}, "mean_difference": 0.315, "mean_absolute_difference_as_percent_of_the_mean_size": 45.0, "mean_absolute_difference_in_changes_between_members_as_percent_of_their_mean_size": 62.5}}}, {"quantity": "the reaction energy, in eV", "methods_and_checks": [{"for": ["1, (*O)₂Si(OH)₂, bond to *O (a back bond)"], "about": "Plane-wave PAW DFT on slabs in VASP 6.6.1, with no zero-point terms. A learned potential proposed the structures, r²SCAN+rVV10 converged them, and any other method is a single point on those. Where 17 saddles from the same search were set against experiments, mostly for small molecules on silicon and metals, r²SCAN+rVV10's energy from the gas was off by 0.38 eV on average (70% of their mean size), and too low in 16. Against seven measured activation energies of eliminations from silanes, halodisilanes and germanes in the gas, r²SCAN+rVV10 with zero-point terms was off by 0.18 eV on average (8%), and missed our mark on the changes between like reactions (0.28 eV off, or about 100% of their mean size). On those molecules ωB97M-V (7%) and CCSD(T) (5%) met our marks. The highest step of one atom's removal didn't predict the measured activation energies of eight whole etches of Si and SiO₂, and missed our mark. Three of those, all by halogens or their atoms, had a stage for which no path to a stable product was found, and the other five were off by 0.8 eV on average (about 80%). These checks, and any counts of repeated searches, are from calculations in our DFT code, another code. The quickest 26 of 28 steps that were searched afresh in both codes had the same sort of outcome, though in one a search found only a part of the path. Their r²SCAN+rVV10 barriers and other energies differed by a mean 0.018 eV (under 2%), and by at most 0.05 eV but for two reaction energies (0.13 and 0.28 eV), whose searches probably found different products. The other 2 weren't compared. RPBE has no dispersion term, so can put a state that dispersion binds, as it does a large adsorbed molecule, far too high. The methods' agreement is therefore also counted without it."}, {"for": ["2, (*O)Si(OH)₃, bond to *O (a back bond)"], "about": "Plane-wave PAW DFT on slabs in VASP 6.6.1, with no zero-point terms. A learned potential proposed the structures, r²SCAN+rVV10 converged them, and any other method is a single point on those. Where 17 saddles from the same search were set against experiments, mostly for small molecules on silicon and metals, r²SCAN+rVV10's energy from the gas was off by 0.38 eV on average (70% of their mean size), and too low in 16. Against seven measured activation energies of eliminations from silanes, halodisilanes and germanes in the gas, r²SCAN+rVV10 with zero-point terms was off by 0.18 eV on average (8%), and missed our mark on the changes between like reactions (0.28 eV off, or about 100% of their mean size). On those molecules ωB97M-V (7%) and CCSD(T) (5%) met our marks. The highest step of one atom's removal didn't predict the measured activation energies of eight whole etches of Si and SiO₂, and missed our mark. Three of those, all by halogens or their atoms, had a stage for which no path to a stable product was found, and the other five were off by 0.8 eV on average (about 80%). These checks, and any counts of repeated searches, are from calculations in our DFT code, another code. The quickest 26 of 28 steps that were searched afresh in both codes had the same sort of outcome, though in one a search found only a part of the path. Their r²SCAN+rVV10 barriers and other energies differed by a mean 0.018 eV (under 2%), and by at most 0.05 eV but for two reaction energies (0.13 and 0.28 eV), whose searches probably found different products. The other 2 weren't compared. RPBE has no dispersion term, so can put a state that dispersion binds, as it does a large adsorbed molecule, far too high. The methods' agreement is therefore also counted without it. A value “on a cluster” is a hybrid's on the slab, corrected to the named method on a cluster that is cut from it, and so isn't independent of that hybrid's."}], "members": [{"member": "1, (*O)₂Si(OH)₂, bond to *O (a back bond)", "note": "It's to the lowest product found. The path's own is -0.51 eV in r²SCAN+rVV10.", "r²SCAN+rVV10": -0.66, "HSE06-D3(BJ)": -0.54, "rev-vdW-DF2": -0.56, "RPBE": -0.23}, {"member": "2, (*O)Si(OH)₃, bond to *O (a back bond)", "note": "It's to the lowest product found. The path's own is +0.36 eV in r²SCAN+rVV10.", "r²SCAN+rVV10": 0.24, "HSE06-D3(BJ)": 0.3, "rev-vdW-DF2": 0.21, "RPBE": -0.59}], "agreement": {"margin": 0.03, "all methods but RPBE": {"on_each_member's_sign": {"agree": 2, "disagree": 0}, "on_each_pair's_order": {"agree": 1, "disagree": 0}}, "all methods": {"on_each_member's_sign": {"agree": 1, "disagree": 1}, "on_each_pair's_order": {"agree": 0, "disagree": 1}}, "HSE06-D3(BJ) against r²SCAN+rVV10": {"on_each_member's_sign": {"agree": 2, "disagree": 0}, "on_each_pair's_order": {"agree": 1, "disagree": 0}, "mean_difference": 0.09, "mean_absolute_difference_as_percent_of_the_mean_size": 20.0, "mean_absolute_difference_in_changes_between_members_as_percent_of_their_mean_size": 6.7}, "rev-vdW-DF2 against r²SCAN+rVV10": {"on_each_member's_sign": {"agree": 2, "disagree": 0}, "on_each_pair's_order": {"agree": 1, "disagree": 0}, "mean_difference": 0.035, "mean_absolute_difference_as_percent_of_the_mean_size": 14.4, "mean_absolute_difference_in_changes_between_members_as_percent_of_their_mean_size": 14.4}, "RPBE against r²SCAN+rVV10": {"on_each_member's_sign": {"agree": 1, "disagree": 1}, "on_each_pair's_order": {"agree": 0, "disagree": 1}, "mean_difference": -0.2, "mean_absolute_difference_as_percent_of_the_mean_size": 140.0, "mean_absolute_difference_in_changes_between_members_as_percent_of_their_mean_size": 140.0}}}]}